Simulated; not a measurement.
{"formula": "SrZnO2", "space_group": "Pnma", "property": "point defect", "of": {"defect": "Sr on Zn's site"}, "method": {"name": "HSE06 supercell at one k-point, with the atoms relaxed from where r²SCAN left them after a search in PBEsol, and corrected for its size, with r²SCAN's changes of energy in a larger supercell of 192 atoms", "program": "VASP 6.6.1, with our DFT code for the band gap and the permittivities, and pydefect 0.10.1 for the correction", "known_error": "This sort of defect wasn't checked systematically, but donors' levels deeper than 0.1 eV were 0.3 eV from measured ones on average, and anion vacancies' 0.5 eV; those tests had no larger supercell and no relaxation in the hybrid."}, "notes": ["Charges from +2 to −2 were calculated, in a supercell of 96 atoms whose images lie 11.6 Å apart. There, at one mean-value k-point, away from Γ, VASP relaxed 25 defect structures with PBEsol, and then, with r²SCAN, the best at each charge that the defect held. A relaxation stops, often at its first step in the second functional, once it is predicted to gain under 4 meV more in the first or 8 meV in the second, and that gain is counted. One that runs out of steps may have up to 50 meV left. The size correction (after Kumagai and Oba) uses a static permittivity of 12.0 to 15.2 by axis.", "VASP then relaxed the perfect cell and four of the defect's structures in HSE06, on the same lattice. The perfect cell's atoms moved by up to 0.02 Å, which gained 0.03 eV, and the defect's structures were given the same moves beforehand. The valence-band top is the perfect cell's highest level, moved by r²SCAN's step from its k-point to the true top. The gap of 3.83 eV is HSE06's by our DFT code on r²SCAN's structure, less the 0.01 eV by which relaxing narrowed it at the cell's k-point.", "An electron that might trap itself beside it wasn't sought.", "The remaining notes are on the crystal's structure and ground state.", "The gap in r²SCAN is typically 20 to 30% too narrow, by our tests."], "caution": "Some of these results are doubtful; see the notes after them.", "structure": {"cell": {"a": 5.818, "b": 3.337, "c": 11.331}, "sites": [["Sr", "4c", 0.1924, 0.25, 0.131], ["Zn", "4c", 0.2934, 0.25, 0.8688], ["O", "4c", 0.0489, 0.25, 0.7418], ["O", "4c", 0.2619, 0.25, 0.4585]], "relaxed_in": "r²SCAN", "starting_structure": "a measured one from the Crystallography Open Database"}, "values": {"stable_charges": null, "transition_levels": null}, "ground_state": {"method": "r²SCAN", "program": "our DFT code", "energy_above_hull_meV_per_atom": 0, "magnetic_order": "none"}, "notes_on_the_results": {"notes": ["With r²SCAN, VASP also relaxed the states that are stable or nearly so in a larger supercell, of 192 atoms whose images lie 15.1 Å apart, and corrected them likewise. That changed their energies by +0.02 eV at +1 and 0.00 eV at 0. HSE06 wasn't run in that cell, and its energies at those charges are given the same changes.", "Its levels in HSE06 aren't settled, since the study in r²SCAN, with self-interaction taken out, traps a hole on it, and the hybrid binds it less than that study does, and by under 0.6 eV if at all, starting from a structure from that study.", "Counting from the valence-band top, the study from r²SCAN's energies, in HSE06's gap of 3.84 eV on r²SCAN's structure, has (+1/0) at 0.52 eV. That study's energy at a charge of +1 isn't plain r²SCAN's, whose self-interaction tends to spread a carrier. The trapped hole's energy is taken from its orbital, as calculated in the same structure without that carrier. Not all of that study's levels are settled.", "These further numbers aren't settled. By HSE06's own states, at +2, +1 and 0, (+2/+1) lies 0.02 eV above the valence-band top, and (+1/0) lies 0.14 eV above the valence-band top.", "The remaining notes are on the crystal's structure and ground state.", "Learned potentials relaxed some other structures of this formula and put them higher, and DFT didn't calculate them, so one may still be lower."]}, "run_times": {"this_property": ["Our DFT code, r²SCAN single point (16 atoms, 40 k-points): 11 s on 4 vCPUs (Intel Xeon 6975P-C).", "Our DFT code, HSE06 single point with band energies (16 atoms, 40 k-points, bands at 3 k-points): 47 s on 16 vCPUs (AMD EPYC 9R45).", "Our DFT code, r²SCAN single point with band energies (16 atoms, 135 k-points, bands at 4 k-points): 17 s on 4 vCPUs (Intel Xeon 6975P-C).", "Our DFT code, r²SCAN DFPT Γ-point phonons, permittivity and Born charges with their ground state (16 atoms, 64 k-points, further k-points of its own for the field's response): 5 s on one H100 GPU.", "pydefect, finite-size charge corrections, 34 runs: 2 to 5 s each on 4 vCPUs, summing to 82 s.", "Its runs, timed or not, include those on the perfect crystal, and the semilocal search for the defect's structures."]}}